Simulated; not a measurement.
{"formula": "BiHfSnO6", "space_group": "P4_2nm", "property": "Bader charges", "method": {"name": "r²SCAN, with Bader's analysis of the density", "program": "our DFT code", "known_error": "In our tests on over 100 crystals, our DFT code's and VASP's mean charges of an element differed by 0.01 e in the median, and by about 0.3 e at most, in perchlorates, where our DFT code's match a calculation with all the electrons."}, "notes": ["A Bader charge is not an oxidation state: in a salt it's usually smaller, and in an alloy it also counts how the atoms share the space.", "Our own script averages the atoms' charges, and gives any maximum of the density on a bond between two like atoms of a non-metal or metalloid to those atoms.", "Electrons between the atoms, as in an electride, count as an atom's unless the density has a maximum there.", "The values leave out spin–orbit coupling."], "caution": "The crystal's structure or ground state is in some doubt; see the notes after the results.", "values": {"mean_charges_e": {"Bi": 2.26, "Hf": 2.74, "Sn": 2.6, "O": -1.27}, "mean_basin_volumes_Å3": {"Bi": 15.3, "Hf": 10.2, "Sn": 10.1, "O": 14.0}}, "structure": {"cell": {"a": 4.894, "c": 10}, "sites": [["Bi", "2a", 0, 0, 0], ["Hf", "2a", 0, 0, 0.3308], ["Sn", "2a", 0, 0, 0.6694], ["O", "4c", 0.1806, 0.1806, 0.5029], ["O", "4c", 0.1987, 0.1987, 0.824], ["O", "4c", 0.2023, 0.2023, 0.1794]], "relaxed_in": "r²SCAN", "starting_structure": "a calculated one from the Alexandria database"}, "ground_state": {"method": "r²SCAN", "program": "our DFT code", "energy_above_hull_meV_per_atom": 104, "magnetic_order": "none"}, "notes_on_the_results": {"notes": ["The remaining notes are on the crystal's structure and ground state.", "By the formula's charges, its Bi has a partly filled s shell, so in the real crystal those ions may split into two valences and open a gap. In our tests BaBiO₃, SrBiO₃ and BiO₂ were metals with one Bi site, but had gaps in lower forms with two."]}, "run_times": {"this_property": ["Our DFT code, r²SCAN single point with Bader charges (18 atoms, 384 k-points): 60 s on 4 vCPUs (AMD EPYC)."]}}